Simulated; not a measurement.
{"formula": "TiMnCoRh", "space_group": "F-43m", "property": "magnetocrystalline anisotropy and orbital moments", "method": {"name": "r²SCAN with spin–orbit coupling, by second variation with a local stand-in for r²SCAN's exchange–correlation kernel in the spins' response", "program": "dft", "known_error": "We haven't tested its orbital moments against measurements."}, "notes": ["Orbital moments are means over a site's atoms, within atomic spheres, in second variation, and positive where parallel to the atom's spin.", "The finest k-mesh has 729 points, with 43 empty bands and a smearing of 0.1 eV.", "The remaining notes are on the crystal's structure and ground state.", "r²SCAN puts the magnetic metals Cr, Fe and Co too low in energy beside many of their compounds, so one that has been made can seem unstable, most of all where that element is among its competing phases.", "r²SCAN can give a metal moments that are too large, or that the real one lacks, and can choose the wrong order."], "structure": {"cell": {"a": 6.01}, "sites": [["Ti", "4a", 0, 0, 0], ["Mn", "4b", 0.5, 0.5, 0.5], ["Co", "4c", 0.25, 0.25, 0.25], ["Rh", "4d", 0.75, 0.75, 0.75]], "relaxed_in": "r²SCAN", "starting_structure": "a calculated one from the Alexandria database"}, "values": {"anisotropy_constant_MJ_per_m3": null, "spin_magnetisation_T": 1.07, "orbital_moments_μB": {"spins along a": {"Ti": -0.01, "Mn": 0.008, "Co": 0.041, "Rh": 0.02}}}, "ground_state": {"method": "r²SCAN", "program": "dft", "energy_above_hull_meV_per_atom": 30, "magnetic_order": "ferromagnetic"}, "notes_on_the_results": {"notes": ["Spin–orbit coupling is added to the collinear state by second variation. In r²SCAN the spin moments within atomic spheres are Ti −0.38, Mn 3.73, Co 1.49, Rh 0.49 μB.", "The crystal and its order are cubic, so to second order in the coupling no direction is favoured. The fourth-order constant that is left isn't calculated. In a metal it is usually some hundredths of a MJ/m³, but can be much more where an atom has a large orbital moment."]}, "run_times": {"this_property": ["r²SCAN single point with force-theorem magnetic anisotropy (4 atoms, 9×9×9 k-mesh, spin-polarised): 33 s on 4 vCPUs (Intel Xeon)."]}}